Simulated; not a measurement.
{"formula": "La6PdGa2", "space_group": "P-62m", "property": "Bader charges", "method": {"name": "r²SCAN, with Bader's analysis of the density", "program": "our DFT code", "known_error": "In our tests on over 100 crystals, our DFT code's and VASP's mean charges of an element differed by 0.01 e in the median, and by about 0.3 e at most, in perchlorates, where our DFT code's match a calculation with all the electrons."}, "notes": ["Sites are numbered by element in the order of the structure's list, and are given only where an element's atoms differ by 0.05 e or more.", "A Bader charge is not an oxidation state: in a salt it's usually smaller, and in an alloy it also counts how the atoms share the space.", "Our own script averages the atoms' charges, and gives any maximum of the density on a bond between two like atoms of a non-metal or metalloid to those atoms.", "Electrons between the atoms, as in an electride, count as an atom's unless the density has a maximum there."], "structure": {"cell": {"a": 8.165, "c": 4.636}, "sites": [["La", "3f", 0.4294, 0, 0], ["La", "3g", 0.7496, 0, 0.5], ["Pd", "1a", 0, 0, 0], ["Ga", "2d", "1/3", "2/3", 0.5]], "relaxed_in": "r²SCAN", "starting_structure": "a calculated one from the Alexandria database"}, "values": {"mean_charges_e": {"La": 0.92, "Pd": -1.96, "Ga": -1.77}, "charges_of_unlike_sites_e": {"La1": 1.01, "La2": 0.82}, "mean_basin_volumes_Å3": {"La": 27.9, "Pd": 32.9, "Ga": 33.5}}, "ground_state": {"method": "r²SCAN", "program": "our DFT code", "energy_above_hull_meV_per_atom": 25, "magnetic_order": "none"}, "run_times": {"this_property": ["Our DFT code, r²SCAN single point with Bader charges (9 atoms, 396 k-points): 34 s on 4 vCPUs (AMD EPYC)."]}}